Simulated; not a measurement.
{"formula": "HfTaB4", "space_group": "Immm", "property": "orbital make-up of the electronic states", "method": {"name": "r²SCAN, with Löwdin's projections of the states", "program": "our DFT code", "known_error": "In our tests on 61 crystals, our DFT code and VASP agreed within 0.05 eV on a centre and 1 point on a share nine times in ten, but another choice of orbitals often changes a share by 10 to 60% of itself, and typically moves a centre by 0.1 eV, or by 0.3 for an early metal's d and 0.7 for a metal's p."}, "notes": ["Our DFT code projects the states on free atoms' orbitals, made orthogonal by Löwdin's method, and our own script averages over energy, so counts and shares are approximate.", "A shell's centre is the mean energy of the middle 80% of its filled states, over all its element's atoms, and its marks are the means around their 10% and 90% points. Its count includes its share of the bonds, so a formally empty shell has one too.", "Energies are from the Fermi level, and states are counted down to −17 eV. A shell may have gaps between its marks, so its centre is a mean and needn't be a level. Weight in a distant band can pull a mark far out, and the centre too.", "Densities of states are of both spins, and are converged to about 5%, except beside narrow peaks and in dips. Those at the Fermi level are averaged over about 0.1 eV, so beside a steep edge they take in its tail.", "The rest of the states lies in shells that aren't named, such as most elements' outer s, or in no orbital, as between the atoms. Most metals' empty p shells aren't projected on, so their neighbours' counts and shares take in part of that weight.", "These states are calculated without spin–orbit coupling, which would split Hf 5d and Ta 5d."], "structure": {"cell": {"a": 3.116, "b": 5.385, "c": 6.763}, "sites": [["Hf", "2a", 0, 0, 0], ["Ta", "2c", 0.5, 0.5, 0], ["B", "8l", 0, 0.3337, 0.2498]], "relaxed_in": "r²SCAN", "starting_structure": "a calculated one from the Open Quantum Materials Database"}, "values": {"filled_shells": {"Hf 5d": {"electrons_per_atom": 3.1, "centre_eV": -5.09, "lower_mark_eV": -11.1, "upper_mark_eV": -1.5}, "Ta 5d": {"electrons_per_atom": 3.9, "centre_eV": -4.66, "lower_mark_eV": -10.1, "upper_mark_eV": -1.0}, "B 2p": {"electrons_per_atom": 2.5, "centre_eV": -6.25, "lower_mark_eV": -11.0, "upper_mark_eV": -3.4}}, "states_at_the_fermi_level_per_eV_per_atom": 0.21, "mean_states_per_eV_per_atom_in_ranges_from_the_fermi_level": {"−1.5 to 0 eV": 0.13, "−0.3 to 0 eV": 0.19, "0 to 0.3 eV": 0.26, "0 to 1.5 eV": 0.3}, "shares_at_the_fermi_level_percent": {"Ta 5d": 48, "B 2p": 26, "Hf 5d": 23, "the rest": 3}, "states_at_the_fermi_level_per_eV_per_atom_of_its_element": {"Hf 5d": 0.29, "Ta 5d": 0.62, "B 2p": 0.082}}, "ground_state": {"method": "r²SCAN", "program": "our DFT code", "energy_above_hull_meV_per_atom": 23, "magnetic_order": "none"}, "notes_on_the_results": {"notes": ["Within 1.5 eV of the Fermi level the density of states, per eV and atom and averaged over about 0.1 eV, is highest (0.37) at the upper end of that range. Within 1.5 eV of the Fermi level it is lowest (0.047) at −1.45 eV."]}, "run_times": {"this_property": ["Our DFT code, r²SCAN single point with density of states (6 atoms, 13×13×13 k-mesh, 24×24×24 k-mesh for the density of states): 20 s on 16 vCPUs (AMD EPYC)."]}}